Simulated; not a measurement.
{"formula": "AmP3O9", "space_group": "C222_1", "property": "relaxed structure and formation energy", "method": {"name": "r²SCAN", "program": "dft", "known_error": "On compounds of Pa to Cm in our tests, with or without rVV10, it missed over 50 measured formation enthalpies by 0.07 to 0.08 eV per atom and 147 volumes by 2.2% on average."}, "notes": ["DFT took every step of the relaxation. No distortion of lower symmetry was looked for, except any that an order of spins or orbitals brings, so the crystal may be unstable against one.", "The values with spin–orbit coupling rest on a further run, with no atom moved and the spins started along c. All the others leave it out. With Pa to Cm we haven't tested the coupling's effect on the formation energy against measurement, and it can differ much between functionals and between programs.", "The hull is built from a list of measured and predicted phases of these elements, in the same method. Most of those were relaxed by a learned potential and then loosely by DFT, which in a few left the potential's cell as it was.", "In our tests the cohesive energies of Th to Cm missed by up to 1 eV per atom.", "The density takes Am's mass number as 243.", "A label such as P1 counts that element's sites, in the structure's order.", "Nearly all the compounds of Am from which the hull is built are copies of like elements' compounds, so a missing competing phase is likelier than usual.", "A partly filled 5f shell has several states in r²SCAN, and a calculation can end in one that is up to 0.1 eV per atom above the lowest, with another gap and another ranking of the magnetic orders. In our tests against measurement, r²SCAN bound trivalent americium too weakly, by about 0.8 eV for each Am atom, and tetravalent by 0.4. So it can make americium divalent where it really isn't.", "The moments on americium are the spins alone, without the orbital moment. In trivalent americium, the usual kind, the orbital moment cancels the spin, so americium may really have no moment.", "Americium has no stable isotope, so this crystal is radioactive.", "With spin–orbit coupling a gap in r²SCAN is usually too narrow, so it needn't be nearer the real one than the gap without.", "r²SCAN can choose the wrong magnetic order, or give one to a crystal that really has none."], "caution": "Some of these results are doubtful; see the notes after them.", "structure": {"cell": {"a": 8.554, "b": 11.169, "c": 7.33}, "sites": [["Am", "4a", 0.1253, 0, 0], ["P", "4a", 0.7458, 0, 0], ["P", "8c", 0.0117, 0.3242, 0.5471], ["O", "4b", 0, 0.6247, 0.25], ["O", "8c", 0.0179, 0.1938, 0.959], ["O", "8c", 0.1345, 0.3909, 0.0451], ["O", "8c", 0.1578, 0.3712, 0.4648], ["O", "8c", 0.1577, 0.0211, 0.3318]], "relaxed_in": "r²SCAN", "before_relaxation": {"source": "a guess, made by putting other elements into another crystal's structure, with its cell estimated from like compounds, by learned potentials and a fit to DFT's volumes", "space_group": "C222_1", "cell": {"a": 8.564, "b": 11.15, "c": 7.297}, "sites": [["Am", "4a", 0.1295, 0, 0], ["P", "4a", 0.7488, 0, 0], ["P", "8c", 0.0095, 0.3211, 0.5432], ["O", "4b", 0, 0.6358, 0.25], ["O", "8c", 0.0201, 0.1912, 0.9745], ["O", "8c", 0.1381, 0.3901, 0.0398], ["O", "8c", 0.1545, 0.3712, 0.4632], ["O", "8c", 0.1554, 0.0163, 0.3295]]}}, "values": {"formation_energy_eV_per_atom": -2.587, "energy_above_hull_meV_per_atom": 0, "cohesive_energy_eV_per_atom": 5.51, "band_gap_eV": 0.73, "gap_is_direct": false, "least_direct_gap_eV": 0.78, "density_g_per_cm3": 4.55, "volume_Å3_per_atom": 13.47, "magnetic_order": "antiferromagnetic", "kind_of_order_is_decided_in_this_method": false, "net_moment_μB_per_formula_unit": 0.0, "formation_energy_with_spin_orbit_eV_per_atom": -2.6, "band_gap_with_spin_orbit_eV": 0.59, "dimensions_of_bonding": 3, "is_polar": false, "nearest_neighbours_Å": {"P–O": 1.48, "Am–O": 2.36}, "neighbours": {"Am": "8 O at 2.36 to 2.73 Å", "P1 and P2": "4 O at 1.48 to 1.61 Å", "O1 and O3": "2 P at 1.58 to 1.61 Å (138° apart)", "O2 and O4": "1 P at 1.48 Å and 1 Am at 2.36 to 2.37 Å", "O5": "1 P at 1.50 Å and 2 Am at 2.46 and 2.73 Å"}, "lowest_mixture_of_other_formulas": [{"formula": "AmP5O14", "space_group": "Pmna", "share_of_atoms": 0.769, "formation_energy_eV_per_atom": -2.452, "structure_is_by_analogy": true}, {"formula": "AmPO4", "space_group": "P2_1/c", "share_of_atoms": 0.231, "formation_energy_eV_per_atom": -2.998, "structure_is_by_analogy": true}], "energy_above_that_mixture_meV_per_atom": -10}, "notes_on_the_results": {"notes": ["The lowest orders that were compared lie within 1 meV per magnetic atom of each other, so in this method the crystal would order only below about 10 K, if at all, unless other pairs of spins couple more strongly.", "Through its 8 O, Am shares edges with 2 Am and 1 P, and corners with 6 P. Through its 4 O, P1 shares an edge with 1 Am, and corners with 2 Am and 2 P (P–O–P 138°). Through its 4 O, P2 shares corners with 2 Am and 2 P (P–O–P 138°).", "The formation energy is relative to distorted double hcp Am (antiferromagnetic in r²SCAN, unlike the real metal), black P (measured enthalpies usually start from red P or else from white P, which lies higher) and O₂ molecules.", "Another structure of this formula, one built by analogy with a form of YP₃O₉, in space group Cc, lies 17 meV per atom above the crystal.", "The relaxed crystal is itself among the listed phases, one built by analogy with a form of EuP₃O₉.", "The magnetic order is undecided, since the lowest states are too close to rank with confidence.", "The band gap is indirect, from the zone-boundary point k = (0, 0, 0.5) to the zone-boundary point k = (0, 1, 0). The least direct gap lies at the zone-boundary point k = (0, 0, 0.5). r²SCAN puts the filled 5f levels of americium too high and the empty ones too low, so the real gap may be much wider than r²SCAN's, as it was by 1.5 to 2 eV in our tests of three dioxides. Here k is in the reciprocal axes of the conventional cell.", "Spin–orbit coupling changes the gap by at most a third, and on average narrows the direct gaps by under a third of the least one, so the bands are taken not to be inverted by it."]}, "run_times": {"relaxation_and_ground_state": ["r²SCAN single point, 2 runs (26 atoms, spin-polarised): 95 s (36 k-points, light settings) and 1.8 min (32 k-points) on 4 vCPUs (Intel Xeon).", "r²SCAN single point, 13 runs (spin-polarised): from 12 s (26 atoms, 48 k-points, light settings) to 2.4 min (26 atoms, 128 k-points) on 16 vCPUs, summing to 12 min.", "r²SCAN relaxation (26 atoms, 60 k-points, spin-polarised, 10 steps): 2.2 min on 16 vCPUs (AMD EPYC).", "r²SCAN single point with band energies, 3 runs (26 atoms, spin-polarised): from 74 s (36 k-points, bands at 13 k-points) to 3.9 min (128 k-points, bands at 121 k-points) on 16 vCPUs (Intel Xeon), summing to 7.7 min.", "r²SCAN+SOC single point with band energies, 2 runs (26 atoms, 36 k-points): 4.5 min (bands at 13 k-points) and 7.7 min (with a search for the band edges over many further k-points) on 16 vCPUs.", "Together these used 9.4 vCPU-hours."]}}